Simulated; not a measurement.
{"series": "Capture at the levels of Ga_In–Mg_In in bixbyite In₂O₃", "what_changes": "the charge", "about": "These values are gathered from the members' own records, and the series may have further members that aren't given here. A pair of members is compared in the methods that have both. The methods disagree on it if two put it in opposite orders, each by more than any stated margin, and it's otherwise too close to tell if one is within that margin. Signs are counted likewise. A percentage is null where the mean size is within the margin. Agreement between methods doesn't show that they're right.", "quantities": [{"quantity": "the level above the valence band, in eV", "methods_and_checks": ["DFT, in supercells of 120 to 224 sites, with the screened hybrid HSE06, r²SCAN with 1/ε∞ of exact exchange (DD-r²SCAN), the middle-range hybrid HISS and plain r²SCAN. Each has its own band edges and its own curves, along the line between the two charges' minima. A small v is a vacancy. HSE06's levels passed their lab check, missing 55 measured ones, mostly in Si, Ge and GaN, by 0.13 eV on average (10% of the gap), while HISS's and r²SCAN's failed it. HSE06's differences within a host missed by 0.14 eV, nearly their own mean size, its only three in oxides were about 0.4 eV too shallow, and no gate oxide or silicon nitride was checked."], "members": [{"member": "(+2/+1)", "note": "It lies on site 1 of In's 2 kinds (6 O at a mean 2.18 Å in the crystal) and site 2 of In's 2 kinds (6 O at a mean 2.19 Å in the crystal). Its own record has further notes. It's outside the gap in r²SCAN. The search for starts, in HSE06 or r²SCAN, met a state well under its own lowest Ga_In–Mg_In(+2), at this charge or another, in which the host had rearranged further or another defect had formed. That state wasn't taken as a start. The search for starts, in HSE06 or r²SCAN, met a state well under its own lowest Ga_In–Mg_In(+1), at this charge or another, in which the host had rearranged further or another defect had formed. That state wasn't taken as a start.", "HSE06": 0.2, "DD-r²SCAN": 0.7, "HISS": 0.63}, {"member": "(+1/0)", "note": "It lies on site 1 of In's 2 kinds (6 O at a mean 2.18 Å in the crystal) and site 2 of In's 2 kinds (6 O at a mean 2.19 Å in the crystal). Its own record has further notes. It's outside the gap in r²SCAN. The search for starts, in HSE06 or r²SCAN, met a state well under its own lowest Ga_In–Mg_In(+1), at this charge or another, in which the host had rearranged further or another defect had formed. That state wasn't taken as a start. The search for starts, in HSE06 or r²SCAN, met a state well under its own lowest Ga_In–Mg_In(0), at this charge or another, in which the host had rearranged further or another defect had formed. That state wasn't taken as a start.", "HSE06": 0.39, "DD-r²SCAN": 0.95, "HISS": 0.93, "r²SCAN": -0.19}], "agreement": {"margin": 0.03, "all methods": {"on_each_pair's_order": {"disagree": 0}}, "DD-r²SCAN against HSE06": {"on_each_member's_sign": {"disagree": 0}, "on_each_pair's_order": {"disagree": 0}, "mean_difference": 0.53, "mean_absolute_difference_as_percent_of_the_mean_size": 179.7, "mean_absolute_difference_in_changes_between_members_as_percent_of_their_mean_size": 31.6}, "HISS against HSE06": {"on_each_member's_sign": {"disagree": 0}, "on_each_pair's_order": {"disagree": 0}, "mean_difference": 0.485, "mean_absolute_difference_as_percent_of_the_mean_size": 164.4, "mean_absolute_difference_in_changes_between_members_as_percent_of_their_mean_size": 57.9}}}, {"quantity": "the mean of the two charges' relaxation energies, in eV", "methods_and_checks": ["DFT, in supercells of 120 to 224 sites, with the screened hybrid HSE06, r²SCAN with 1/ε∞ of exact exchange (DD-r²SCAN), the middle-range hybrid HISS and plain r²SCAN. Each has its own band edges and its own curves, along the line between the two charges' minima. A small v is a vacancy. These missed their lab check: 20 in HSE06, mostly in GaN, were too large by 0.17 eV on average (53% of their mean), as an offset and not a factor, though changes within a host were good to 28%."], "members": [{"member": "(+2/+1)", "note": "It lies on site 1 of In's 2 kinds (6 O at a mean 2.18 Å in the crystal) and site 2 of In's 2 kinds (6 O at a mean 2.19 Å in the crystal). Its own record has further notes. HSE06's, DD-r²SCAN's and HISS's rest on an extended curve.", "HSE06": 1.05, "DD-r²SCAN": 1.2, "HISS": 1.35}, {"member": "(+1/0)", "note": "It lies on site 1 of In's 2 kinds (6 O at a mean 2.18 Å in the crystal) and site 2 of In's 2 kinds (6 O at a mean 2.19 Å in the crystal). Its own record has further notes. HSE06's, DD-r²SCAN's and r²SCAN's rest on an extended curve.", "HSE06": 1.27, "DD-r²SCAN": 1.39, "HISS": 1.3}]}, {"quantity": "the classical barrier to capturing an electron, in eV, where the level is in the gap and the curves give one under 2.5", "methods_and_checks": ["DFT, in supercells of 120 to 224 sites, with the screened hybrid HSE06, r²SCAN with 1/ε∞ of exact exchange (DD-r²SCAN), the middle-range hybrid HISS and plain r²SCAN. Each has its own band edges and its own curves, along the line between the two charges' minima. A small v is a vacancy. These missed their lab check: half of 16 in HSE06 were 0.12 to 2.3 eV where the measured activation energy is under 0.09, so a high one doesn't show that the real capture is slow."], "members": [{"member": "(+2/+1)", "note": "It lies on site 1 of In's 2 kinds (6 O at a mean 2.18 Å in the crystal) and site 2 of In's 2 kinds (6 O at a mean 2.19 Å in the crystal). Its own record has further notes. HSE06's, DD-r²SCAN's and HISS's rest on an extended curve."}, {"member": "(+1/0)", "note": "It lies on site 1 of In's 2 kinds (6 O at a mean 2.18 Å in the crystal) and site 2 of In's 2 kinds (6 O at a mean 2.19 Å in the crystal). Its own record has further notes. HSE06's and DD-r²SCAN's rest on an extended curve."}]}, {"quantity": "the classical barrier to capturing a hole, in eV, where the level is in the gap and the curves give one under 2.5", "methods_and_checks": ["DFT, in supercells of 120 to 224 sites, with the screened hybrid HSE06, r²SCAN with 1/ε∞ of exact exchange (DD-r²SCAN), the middle-range hybrid HISS and plain r²SCAN. Each has its own band edges and its own curves, along the line between the two charges' minima. A small v is a vacancy. These missed their lab check: half of 16 in HSE06 were 0.12 to 2.3 eV where the measured activation energy is under 0.09, so a high one doesn't show that the real capture is slow."], "members": [{"member": "(+2/+1)", "note": "It lies on site 1 of In's 2 kinds (6 O at a mean 2.18 Å in the crystal) and site 2 of In's 2 kinds (6 O at a mean 2.19 Å in the crystal). Its own record has further notes. DD-r²SCAN's and HISS's rest on an extended curve.", "DD-r²SCAN": 0.03, "HISS": 0.08}, {"member": "(+1/0)", "note": "It lies on site 1 of In's 2 kinds (6 O at a mean 2.18 Å in the crystal) and site 2 of In's 2 kinds (6 O at a mean 2.19 Å in the crystal). Its own record has further notes. HSE06's, DD-r²SCAN's and HISS's rest on an extended curve.", "DD-r²SCAN": 0.04, "HISS": 0.05}]}]}